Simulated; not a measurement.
{"formula": "Rb2K5Au3O2", "space_group": "I4/mmm", "property": "Mössbauer parameters", "of": {"nucleus": "197Au"}, "method": {"name": "r²SCAN", "program": "dft", "known_error": "Those of linear gold(I) were 11 to 38% too small, and those of square-planar gold(III) up to 1.9 mm/s off, most of all where the measured one is near zero."}, "notes": ["Spin–orbit coupling is left out, which can move the gradients at and beside Au. In our tests it moved some heavy elements' by next to nothing, and Bi's in Bi₂Se₃ by over half.", "The line was fitted to shifts from −1.47 to +2.45 mm/s, so one outside that range may be further off.", "The remaining notes are on the crystal's structure and ground state.", "In an intermetallic compound, boride, carbide or silicide of a transition metal, the gap in r²SCAN can be too wide as well as too narrow."], "values": {"sites": {"Au1": {"isomer_shift_mm_per_s": null, "quadrupole_splitting_mm_per_s": -0.09, "Vzz_1e21_V_per_m2": -0.87, "asymmetry": 0, "Vzz_axis": "along c"}, "Au2": {"isomer_shift_mm_per_s": null, "quadrupole_splitting_mm_per_s": -0.09, "Vzz_1e21_V_per_m2": -0.88, "asymmetry": 0, "Vzz_axis": "along c (towards a neighbouring Rb)"}}}, "structure": {"cell": {"a": 5.225, "c": 27.674}, "sites": [["Rb", "4e", 0, 0, 0.1919], ["K", "2a", 0, 0, 0], ["K", "8g", 0, 0.5, 0.0934], ["Au", "2b", 0, 0, 0.5], ["Au", "4e", 0, 0, 0.3205], ["O", "4e", 0, 0, 0.095]], "relaxed_in": "r²SCAN", "starting_structure": "a calculated one from the Alexandria database"}, "ground_state": {"method": "r²SCAN", "program": "dft", "energy_above_hull_meV_per_atom": 15, "magnetic_order": "none"}, "notes_on_the_results": {"notes": ["The parameters are for atoms at rest. Velocities are for the γ ray of 77.3 keV. The splitting has the sign of eQVzz, for the ground level's tabulated quadrupole moment Q of +547 mb (Stone, IAEA, INDC(NDS)-0833, 2021). A site's number counts its element's sites in the structure's order.", "At Au1 the isomer shift comes out as +7.87 mm/s.", "At Au2 the isomer shift comes out as +8.11 mm/s.", "By Löwdin's projections in the DFT code, Au1's d orbitals hold 9.96 electrons, and dxy + dx²−y² − (dxz + dyz)/2 − dz² is 0.00, with z along the axis of Vzz; Au2's d orbitals hold 9.96 electrons, and dxy + dx²−y² − (dxz + dyz)/2 − dz² is 0.00, with z along the axis of Vzz. These counts move charge from anions to cations, so they compare only between sites with like neighbours, and to about 0.03 electron. A positive imbalance makes Vzz more positive, but uneven p orbitals, which aren't counted, often outweigh it.", "The isomer shift is against a source in Pt, from the density at the nucleus by a straight line that is fitted to the measured shifts of 12 sites. It misses those by nearly a fifth of their range, so the shift isn't given as a value."]}, "run_times": {"this_property": ["r²SCAN single point with electric field gradients (12 atoms, 100 k-points): 15 s on 4 vCPUs (Intel Xeon).", "r²SCAN single point (12 atoms, 100 k-points): 23 s on 4 vCPUs (Intel Xeon).", "Together these used 2.5 vCPU-minutes."]}}